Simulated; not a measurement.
{"formula": "Li3Mn2USe6", "space_group": "C2/m", "property": "magnetic ground state among collinear orders", "method": {"name": "r²SCAN", "program": "dft", "known_error": "On compounds of Ce, Yb and the actinides in our tests, it told rightly whether a magnet has a net moment or is an antiferromagnet in 29 of 41, and gave moments to 30 of 43 that have no magnetic order. Its competing phases and elements may have used any of our builds. Put on one zero, their energies agreed within 0.13 meV per atom in nine of ten, but about one magnetic run in fifty ended in another state."}, "notes": ["The moments are spins alone, and a site's is that within a sphere whose radius is about 0.4 of its atom's shortest bond.", "The values with spin–orbit coupling rest on a further run, with no atom moved and the spins started along c. All the others leave it out. A small change in an actinide's spin doesn't show that the coupling matters little.", "A partly filled 5f shell has several states in r²SCAN, and a calculation can end in one that is up to 0.1 eV per atom above the lowest, with another gap and another ranking of the magnetic orders.", "The moments on uranium are the spins alone, without the orbital moment, which opposes the spin and is usually as large or larger. The real moments on uranium, and their order, may be quite different, or they may vanish.", "r²SCAN puts the filled 5f levels of uranium too high and the empty ones too low, so the real gap may be much wider than r²SCAN's."], "caution": "Some of these results are doubtful; see the notes after them.", "values": {"magnetic_order": "ferromagnetic", "kind_of_order_is_decided_in_this_method": false, "net_moment_μB_per_formula_unit": 11.0, "magnetisation_T": 0.51, "site_moments_μB": {"Mn": 4.39, "U": 1.56}, "with_spin_orbit": {"sizes_of_spin_moments_μB": {"Mn": 4.4, "U": 1.43}, "net_spin_moment_μB_per_formula_unit": 10.94}, "without_it_on_the_same_k_points": {"sizes_of_spin_moments_μB": {"Mn": 4.39, "U": 1.56}, "net_spin_moment_μB_per_formula_unit": 11.0}, "list_of_orders": [{"order": "parallel spins", "energy_meV_per_magnetic_atom": 0}, {"order": "spins opposed in none of the Mn–Mn pairs at 3.87 Å, none of the Mn–U pairs at 3.88 Å, half of the Mn–Mn pairs at 6.81 Å and half of the U–U pairs at 6.81 Å", "energy_meV_per_magnetic_atom": 0.9}, {"order": "spins opposed in none of the Mn–Mn pairs at 3.87 Å, none of the Mn–U pairs at 3.88 Å, all of the Mn–Mn pairs at 6.81 Å and all of the U–U pairs at 6.81 Å", "energy_meV_per_magnetic_atom": 1.8}, {"order": "spins opposed in all of the Mn–Mn pairs at 3.87 Å, half of the Mn–U pairs at 3.88 Å, half of the Mn–Mn pairs at 6.81 Å and all of the U–U pairs at 6.81 Å", "energy_meV_per_magnetic_atom": 4.6}]}, "structure": {"cell": {"a": 6.713, "b": 11.625, "c": 6.808, "beta": 109.13}, "sites": [["Li", "2a", 0, 0, 0], ["Li", "4g", 0, 0.3367, 0], ["Mn", "4h", 0, 0.1673, 0.5], ["U", "2d", 0, 0.5, 0.5], ["Se", "4i", 0.2424, 0, 0.7432], ["Se", "8j", 0.2498, 0.1692, 0.2551]], "relaxed_in": "r²SCAN", "starting_structure": "a calculated one from the Alexandria database"}, "ground_state": {"method": "r²SCAN", "program": "dft", "energy_above_hull_meV_per_atom": 0}, "notes_on_the_results": {"notes": ["By their coarse meshes of k-points, the list's energies can be several meV off.", "The magnetic order is undecided, since the lowest states are too close to rank with confidence. One of them has opposed spins and no net moment, and the values are for another.", "This is the lowest state found from 17 collinear starts. The list's distances and energies, per Mn or U atom, are from rougher runs with fewer k-points, on the structure relaxed from parallel spins. With the full k-points, and relaxed only where that promised a gain, the best other state of short period (spins opposed in none of the Mn–Mn pairs at 3.87 Å, none of Mn–U at 3.88 Å, all of Mn–Mn at 6.81 Å and all of U–U at 6.81 Å) lies 1.8 meV per Mn or U atom higher. An order that turns over less often, as with two layers up and two down, or unevenly, as with one spin in four, lies closer to parallel spins, at +0.9 meV per Mn or U atom with the full k-points, but isn't counted as the best other state. The gap depends on the order: in r²SCAN and on the same k-points, another state, with opposed spins and no net moment, has a gap that is 0.16 eV wider. In the rougher runs, an opposed order at +1.8 meV per Mn or U atom has a gap in r²SCAN that is 0.37 eV wider than parallel spins'. The list leaves out further states, from +5.5 up."]}}